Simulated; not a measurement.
{"formula": "Ag3Cu3P2S8", "space_group": "P1", "property": "point defect", "of": {"defect": "F on S's site", "site": ["S", "1a", 0.4005, 0.5022, 0.7772]}, "method": {"name": "HSE06 supercell at one k-point, with the atoms held where r²SCAN left them after a search in PBEsol, and corrected for its size", "program": "VASP 6.6.1, with our DFT code for the band gap and the permittivities, and pydefect 0.10.1 for the correction", "known_error": "Twenty donors' levels were 0.13 eV from measured ones on average, but the eight deeper than 0.1 eV were 0.3 off and the worst 1.2."}, "notes": ["Only the nearest neighbours are listed, so longer bonds may be left out.", "The remaining notes are on the crystal's structure and ground state.", "r²SCAN puts Cu's and Ag's filled d levels too high, so such a compound's gap is typically 0.6 to 1.1 eV too narrow, and can close."], "caution": "Some of these results are doubtful; see the notes after them.", "structure": {"cell": {"a": 6.261, "b": 6.365, "c": 7.705, "alpha": 89.59, "beta": 89.63, "gamma": 89.48}, "sites": [["Ag", "1a", 0, 0, 0], ["Ag", "1a", 0.0079, 0.474, 0.7398], ["Ag", "1a", 0.4834, 0.2983, 0.4914], ["Cu", "1a", 0.0023, 0.4863, 0.2464], ["Cu", "1a", 0.4877, 0.8577, 0.7512], ["Cu", "1a", 0.494, 0.8416, 0.2468], ["P", "1a", 0.4944, 0.3482, 0.0019], ["P", "1a", 0.9805, 0.974, 0.4919], ["S", "1a", 0.313, 0.9351, 0.4967], ["S", "1a", 0.3624, 0.5026, 0.2161], ["S", "1a", 0.4001, 0.0326, 1.0012], ["S", "1a", 0.4005, 0.5022, 0.7772], ["S", "1a", 0.821, 0.363, 0.0141], ["S", "1a", 0.8521, 0.8471, 0.7159], ["S", "1a", 0.859, 0.8161, 0.278], ["S", "1a", 0.8894, 0.2846, 0.4752]], "relaxed_in": "r²SCAN", "starting_structure": "a calculated one from the Materials Project"}, "values": {"host_band_gap_eV": 2.33, "stable_charges": null, "transition_levels": [{"charges": "+1/-1", "above_valence_band_eV": null, "below_conduction_band_eV": null}]}, "ground_state": {"method": "r²SCAN", "program": "our DFT code", "energy_above_hull_meV_per_atom": 6, "magnetic_order": "none"}, "notes_on_the_results": {"notes": ["Charges from +1 to −1 were calculated, in a supercell of 64 atoms whose images lie 11.8 Å apart. There, at one mean-value k-point, away from Γ, VASP relaxed 13 defect structures with PBEsol, and then, with r²SCAN, the best at each charge that the defect held. A relaxation stops, often at its first step in the second functional, once it is predicted to gain under 4 meV more in the first or 8 meV in the second, and that gain is counted. One that runs out of steps may have up to 50 meV left. The size correction (after Kumagai and Oba) uses a static permittivity of 9.3 to 9.9 by axis. Of three sites it is on the one that is lowest at a charge of +1, by 0.06 and 0.17 eV in PBEsol. Its other charges were started only there, and on another site its levels may differ. Of the eight sites that S has, only three were calculated.", "VASP then ran HSE06 on three of the defect's structures and on the perfect cell, with the atoms held. Those are the states that were stable in r²SCAN or might become so, and the hybrid hasn't tested any other charge. The valence-band top is the perfect cell's highest level, moved by r²SCAN's step from its k-point to the true top, and the gap of 2.3 eV is HSE06's by our DFT code.", "As the Fermi level rises through the gap, the defect's charge seems to go from +1 to −1. (+1/−1) isn't settled: at a charge of 0, the search for a trapped electron found only one that has at most a quarter of its orbital on any one atom, and whose depth this method can't give. Such a carrier can still be a small polaron that one atom shares with its neighbours. By r²SCAN or r²SCAN+rVV10, with the self-interaction taken out, most that we examined had over two thirds of their orbital on seven atoms. Whatever that state's energy, the charges +1 and −1 cross 1.40 eV above the valence-band top and 0.94 eV below the conduction-band bottom, so the donor level is at least that deep. The charge of −1 may not be stable at all, since the state at a charge of 0 may lie lower.", "Counting from the valence-band top, the study from r²SCAN's energies, in the same gap, has (+1/−1) at 1.25 eV.", "At a charge of +1, it has 1 P at 1.59 Å, where S had 1 P at 2.07 Å, 1 Cu at 2.34 Å and 2 Ag at 2.48 to 2.61 Å (of which 2 Ag are now 3.27 to 3.64 Å away and 1 Cu is now 3.48 Å away), and lies 0.7 Å off the site. At a charge of −1, it has 1 Cu at 2.09 Å and 2 Ag at 2.30 Å, where S had 1 P at 2.07 Å, 1 Cu at 2.34 Å and 2 Ag at 2.48 to 2.61 Å (of which 1 P is now 2.95 Å away), and lies 1.1 Å off the site.", "These further numbers aren't settled. By HSE06's own states, at +1, 0 and −1, (+1/0) lies 0.06 eV inside the conduction band."]}, "run_times": {"this_property": ["Our DFT code, r²SCAN single point (16 atoms, 36 k-points): 21 s on 4 vCPUs (AMD EPYC).", "Our DFT code, HSE06 single point with band energies (16 atoms, 54 k-points, bands at 4 k-points): 3.0 min on 32 vCPUs (AMD EPYC).", "Our DFT code, r²SCAN single point with band energies (16 atoms, 64 k-points, bands at 4 k-points): 13 s on 16 vCPUs (AMD EPYC).", "Our DFT code, r²SCAN DFPT Γ-point phonons, permittivity and Born charges with their ground state (16 atoms, 54 k-points, further k-points of its own for the field's response): 3.4 min on 16 vCPUs (AMD EPYC).", "pydefect, finite-size charge corrections, 17 runs: 2 to 3 s each on 4 vCPUs, summing to 35 s.", "Its runs, timed or not, include those on the perfect crystal, and the semilocal search for the defect's structures."]}}